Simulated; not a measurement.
{"formula": "C14H8Br2N2O2Re", "space_group": "P-1", "property": "refractive index and optical absorption", "method": {"name": "r²SCAN+rVV10 by independent particles, moved to HSE06's gap, without excitons, local fields, phonons or spin–orbit coupling", "program": "dft", "known_error": "We have no test on magnets, and in our tests on 54 other crystals with direct gaps over 1.2 eV, it missed the refractive index measured below the gap by 3% on average."}, "notes": ["Spin–orbit coupling, which is left out, may change the gap and this spectrum.", "The onsets share the error of HSE06's gap. In our one test on a magnet of a 4d or 5d metal HSE06's gap was about 2 eV wider than the measured one, and in 44 magnetic insulators of 3d metals it missed by 0.7 eV on average.", "Coordinates of k are in the reciprocal axes of the conventional cell.", "The remaining notes are on the crystal's structure and ground state.", "Without a U, the gap in r²SCAN+rVV10 of a compound with moments on an open d shell can be several times too narrow.", "The magnetic orders were compared without spin–orbit coupling, which is strong on Re, and can change which is lowest.", "r²SCAN+rVV10 can choose the wrong magnetic order, or give one to a crystal that really has none."], "caution": "Some of these results are doubtful; see the notes after them.", "structure": {"cell": {"a": 6.621, "b": 9.219, "c": 12.529, "alpha": 109.37, "beta": 99.72, "gamma": 92.34}, "sites": [["N", "2i", 0.062, 0.0734, 0.3148], ["N", "2i", 0.3741, 0.041, 0.2034], ["H", "2i", 0.0671, 0.4552, 0.8135], ["H", "2i", 0.1129, 0.7896, 0.5784], ["H", "2i", 0.2134, 0.5148, 0.0787], ["H", "2i", 0.2579, 0.2792, 0.6699], ["H", "2i", 0.2811, 0.1164, 0.9572], ["H", "2i", 0.3176, 0.0091, 0.5615], ["H", "2i", 0.3816, 0.8651, 0.8437], ["H", "2i", 0.4852, 0.3602, 0.9743], ["Re", "2i", 0.2561, 0.2534, 0.2926], ["C", "2i", 0.0157, 0.2051, 0.7423], ["C", "2i", 0.0271, 0.6456, 0.1896], ["C", "2i", 0.086, 0.9075, 0.6233], ["C", "2i", 0.0999, 0.9266, 0.2578], ["C", "2i", 0.1268, 0.4348, 0.3649], ["C", "2i", 0.1687, 0.1811, 0.6747], ["C", "2i", 0.1833, 0.6292, 0.13], ["C", "2i", 0.2018, 0.0321, 0.6148], ["C", "2i", 0.2651, 0.9092, 0.1972], ["C", "2i", 0.3101, 0.7605, 0.134], ["C", "2i", 0.4117, 0.1143, 0.915], ["C", "2i", 0.4406, 0.3905, 0.2615], ["C", "2i", 0.4674, 0.9716, 0.8509], ["C", "2i", 0.4763, 0.7518, 0.0765], ["O", "2i", 0.0437, 0.5419, 0.4032], ["O", "2i", 0.4463, 0.5322, 0.7633], ["Br", "2i", 0.0015, 0.2102, 0.1064], ["Br", "2i", 0.4735, 0.2674, 0.4812]], "relaxed_in": "r²SCAN+rVV10", "starting_structure": "a measured one from the Crystallography Open Database"}, "values": {"refractive_index_at_long_wavelengths": 2.06, "electronic_permittivity": 4.22, "refractive_index_at_589_nm": 2.18, "refractive_index_at_589_nm_by_polarisation": {"at 39° from c": 1.81, "nearly perpendicular to the ac plane": 2.29, "at 29° from a": 2.38}, "birefringence_at_long_wavelengths": 0.377, "birefringence_at_589_nm": 0.57, "abbe_number": null, "onset_of_direct_absorption_at_1_per_μm_eV": 1.42, "onset_above_band_gap_eV": 0.02, "onset_of_direct_absorption_at_10_per_μm_eV": 2.53, "direct_absorption_at_589_nm_per_μm": 0, "efficiency_of_an_ideal_solar_cell_0.5_μm_thick_by_direct_absorption_percent": 18.8}, "ground_state": {"method": "r²SCAN+rVV10", "program": "dft", "energy_above_hull_meV_per_atom": 247, "magnetic_order": "antiferromagnetic", "kind_of_order_is_decided_in_this_method": false}, "notes_on_the_results": {"notes": ["Every transition is moved up by 0.81 eV, which makes the least direct gap 1.41 eV, as in HSE06. That is also its band gap, to within 0.02 eV.", "The transition across r²SCAN+rVV10's least direct gap, at the zone-boundary point k = (0, 0, 0.5), is forbidden or nearly so: its Kane energy 2|p|²/m is under 0.01 eV. The first transition at that point whose mean Kane energy is 1 eV or more lies 2.66 eV higher.", "Some polarisation reaches 1 per μm at 1.41 eV, but from 1.99 to 2.31 eV none does, and only at 2.66 eV do they all. The first polarisation lies at 42° from a and the last at 34° from c, 62° apart. In between, the strongest absorption falls back to 0.00 per μm, at 2.11 eV.", "Up to 8 eV, the mean ε₂, smoothed by 0.1 eV, has 7 peaks, of which the lowest in energy and the most prominent are 0.47 at 1.7 eV, 4.5 at 4.4 eV, 4.1 at 5.9 eV and 4.6 at 7.3 eV.", "The mean index rises by 0.1075 from 656 to 486 nm, for an Abbe number of 11.0, which doesn't count, since the crystal absorbs at or near those wavelengths.", "Sunlight (AM1.5G) offers 32.7 mA/cm² above the band gap of 1.40 eV, of which a film 500 nm thick on a mirror, with no reflection at its front, absorbs 18.7. With only the radiative loss of a perfect absorber with that gap, a film's efficiency would be 18.8%. That is as uncertain as the absorption near the edge.", "The shift exceeds the gap that it corrects, so the strength of the absorption near the edge is uncertain. Where that absorption is strong, the index is uncertain too, even at long wavelengths. In a magnet one shift for all transitions is crude, and those within an ion's own shell, which colour many such crystals, are missing. If p, d or f levels of Re form a band edge, spin–orbit coupling mixes them, which can brighten a weak or forbidden transition, though not one that parity forbids, and can shrink the spread between polarisations.", "A weaker band lies below the main absorption, and the onset at 1 per μm may be either's.", "The remaining notes are on the crystal's structure and ground state.", "The magnetic order is undecided, since the lowest states are too close to rank with confidence.", "The gap depends on the order: in r²SCAN+rVV10 and on the same k-points, another state, with a net moment of 1.0 μB per formula unit, has a gap that is 0.13 eV narrower."]}, "run_times": {"this_property": ["HSE06 single point with band energies (58 atoms, 12 k-points, bands at 5 k-points, spin-polarised): 95 s on 32 vCPUs (Intel Xeon).", "r²SCAN+rVV10 single point with independent-particle optics (58 atoms, 60 k-points, 30-point k-mesh for the optics, 283 bands, k·p interpolation between the k-points, spin-polarised): 2.9 min on 16 vCPUs (AMD EPYC).", "r²SCAN+rVV10 single point with independent-particle optics (58 atoms, 60 k-points, 1 k-point for the optics, 82 empty bands, spin-polarised): 7.8 min on 16 vCPUs (Intel Xeon).", "Together these used 3.7 vCPU-hours."]}}